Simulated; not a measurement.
{"formula": "HgCrIO6", "space_group": "P312", "property": "effective masses", "method": {"name": "r²SCAN without spin–orbit coupling or phonons, as the bare bands' conductivity masses, averaged over each edge's carriers at 300 K", "program": "The DFT code and BoltzTraP2 26.3.1", "known_error": "We have no test on magnets or on bands as narrow as its holes', whose masses depend strongly on the functional, and whose real carriers often hop as small polarons."}, "notes": ["A carrier's mass is the harmonic mean over directions.", "The distance to the next band is the least at one k-point, among the states within 0.1 eV of the edge.", "The masses are averaged over magnetic domains.", "The moments are held in their order, which a real crystal may have lost at 300 K. Another order, even of nearly the same energy, can halve or double a heavy mass.", "The remaining notes are on the crystal's structure and ground state.", "r²SCAN can choose the wrong magnetic order, or give one to a crystal that really has none."], "caution": "Some of these results are doubtful; see the notes after them.", "values": {"electron_mass_mₑ": 0.43, "electron_masses_by_direction_mₑ": {"in the ab plane": 0.46, "along c": 0.37}, "electron_density_of_states_mass_mₑ": 0.43, "effective_density_of_conduction_states_at_300_K_per_cm3": 7e+18, "distance_to_the_next_conduction_band_of_its_spin_eV": 1.81, "hole_mass_mₑ": 5.7, "hole_masses_by_direction_mₑ": {"in the ab plane": 4.7, "along c": 10}, "hole_density_of_states_mass_mₑ": 5.0, "effective_density_of_valence_states_at_300_K_per_cm3": 2.8e+20, "distance_to_the_next_valence_band_of_its_spin_eV": 0.13}, "structure": {"cell": {"a": 5.136, "c": 4.945}, "sites": [["Hg", "1a", 0, 0, 0], ["Cr", "1d", "1/3", "2/3", 0.5], ["I", "1f", "2/3", "1/3", 0.5], ["O", "6l", 0.3771, 0.0106, 0.7132]], "relaxed_in": "r²SCAN", "starting_structure": "a calculated one from the Alexandria database"}, "ground_state": {"method": "r²SCAN", "program": "dft", "energy_above_hull_meV_per_atom": 46, "magnetic_order": "antiferromagnetic"}, "notes_on_the_results": {"notes": ["The gap of these bands, 0.49 eV, is well under HSE06's, 1.90, but HSE06 can overstate the gaps of such compounds, so either may be the nearer.", "The real crystal may be a metal, without these band edges.", "The magnetic cell is twice as large as the crystal's primitive cell. That folds the bands, so the next band can be the same one, brought from another wavevector.", "The remaining notes are on the crystal's structure and ground state.", "A non-collinear magnetic order, of which none was calculated, is likely to be lower.", "Without a U, the gap in r²SCAN of a compound with moments on an open d shell can be several times too narrow."]}, "run_times": {"this_property": ["r²SCAN single point with band energies, 5 runs (18 atoms, 256 k-points, spin-polarised): from 44 s (bands at 119 k-points) to 1.7 min (bands at 320 k-points) on 16 vCPUs, summing to 5.7 min.", "BoltzTraP2, band interpolation and Boltzmann transport (18 atoms, 8 bands, 460 irreducible k-points): 7 s on 4 vCPUs (AMD EPYC).", "Together these used 91 vCPU-minutes."]}}